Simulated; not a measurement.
{"formula": "Fe7Sb10O18Br8", "space_group": "P-1", "property": "one free layer's structure and bands, and the energy to peel it off the crystal", "method": {"name": "r²SCAN+U+rVV10 (U = 2.5 eV on Fe), with HSE06 for the gap that is marked so", "program": "dft", "known_error": "Layers with moments or a Hubbard U are all but untested against measurement, and in our tests of r²SCAN+rVV10 on others its exfoliation energies lay within the wide scatter of measurements for three crystals and 35% under the one measurement for a fourth, the gaps of 11 monolayers were on average a fifth narrower than tunnelling spectra give on a substrate (which itself narrows them), and the ionisation energies of three dichalcogenides were within 0.15 eV of the usual values on a substrate, so that with the narrow gaps their affinities came out 0.4 to 0.6 eV too large, while wide-gap BN's ionisation energy was 1.5 eV too small. Those tests were all without HSE06."}, "notes": ["Here k is in the reciprocal vectors of the layer's cell.", "The layer's gap and levels depend on the Hubbard U, and on the program: in our tests on three such layers, two programs' gaps differed by 0.03 to 0.5 eV.", "The layer's other figures leave out spin–orbit coupling.", "The free layer keeps the order of spins that it has within the crystal, and no other was tried.", "The shortest contact between the crystal's layers is O–Br.", "The layer was relaxed with about 14 Å of vacuum between its images, keeping its symmetry, and wasn't tested for distortions or unstable vibrations. Its cell is converged to about 0.3% by its stress, with any steps made between relaxations in fixed cells.", "The space group and the ground state are the bulk crystal's, as are the sizes of the errors in the later notes, though their warnings about the method hold for the layer too.", "The remaining notes are on the crystal's structure and ground state.", "In our tests on oxides, the gap in r²SCAN with a U missed measured ones by 0.5 eV on average, and was about as often too wide as too narrow.", "r²SCAN+U+rVV10 can choose the wrong magnetic order, or give one to a crystal that really has none."], "caution": "Some of these results are doubtful; see the notes after them.", "structure": {"free_layer": {"layer_group_in_its_standard_setting": "p-1", "cell": {"a": 9.983, "b": 10.63, "gamma": 96.49}, "columns": ["element", "x", "y", "height_Å", "moment_within_its_sphere_μB"], "atoms": [["Fe", 0.5963, 0.9164, -0.874, -3.38], ["Fe", 0.4419, 0.621, -0.561, 3.39], ["Fe", 0.2461, 0.3223, -0.445, 3.44], ["Fe", 0.0, 0.0, 0.0, 3.26], ["Fe", 0.7539, 0.6777, 0.445, 3.44], ["Fe", 0.5581, 0.379, 0.561, 3.39], ["Fe", 0.4037, 0.0836, 0.874, -3.38], ["Sb", 0.6622, 0.5003, -2.608, 0.0], ["Sb", 0.4618, 0.1602, -2.232, 0.0], ["Sb", 0.2474, 0.8624, -1.621, 0.0], ["Sb", 0.7907, 0.2203, -1.526, 0.0], ["Sb", 0.0158, 0.564, -1.428, 0.0], ["Sb", 0.9842, 0.436, 1.428, 0.0], ["Sb", 0.2093, 0.7797, 1.526, 0.0], ["Sb", 0.7526, 0.1376, 1.621, 0.0], ["Sb", 0.5382, 0.8398, 2.232, 0.0], ["Sb", 0.3378, 0.4997, 2.608, 0.0], ["O", 0.6229, 0.3153, -2.304, 0.0], ["O", 0.851, 0.4726, -2.115, 0.0], ["O", 0.6344, 0.0853, -1.789, -0.03], ["O", 0.3991, 0.987, -1.064, -0.05], ["O", 0.618, 0.5404, -0.753, 0.09], ["O", 0.4197, 0.2305, -0.446, 0.03], ["O", 0.0679, 0.4105, -0.386, 0.03], ["O", 0.2848, 0.7223, -0.28, 0.03], ["O", 0.8497, 0.0967, -0.041, 0.04], ["O", 0.1503, 0.9033, 0.041, 0.04], ["O", 0.7152, 0.2777, 0.28, 0.03], ["O", 0.9321, 0.5895, 0.386, 0.03], ["O", 0.5803, 0.7695, 0.446, 0.03], ["O", 0.382, 0.4596, 0.753, 0.09], ["O", 0.6009, 0.013, 1.064, -0.05], ["O", 0.3656, 0.9147, 1.789, -0.03], ["O", 0.149, 0.5274, 2.115, 0.0], ["O", 0.3771, 0.6847, 2.304, 0.0], ["Br", 0.5017, 0.7739, -2.851, 0.0], ["Br", 0.3236, 0.4602, -2.512, 0.04], ["Br", 0.123, 0.1308, -2.074, 0.05], ["Br", 0.8546, 0.8126, -1.655, 0.03], ["Br", 0.1454, 0.1874, 1.655, 0.03], ["Br", 0.877, 0.8692, 2.074, 0.05], ["Br", 0.6764, 0.5398, 2.512, 0.04], ["Br", 0.4983, 0.2261, 2.851, 0.0]], "relaxed_in": "r²SCAN+U+rVV10 (U = 2.5 eV on Fe)"}, "bulk_crystal": {"cell": {"a": 9.975, "b": 9.978, "c": 10.125, "alpha": 72.12, "beta": 64.1, "gamma": 64.5}, "sites": [["Fe", "1a", 0, 0, 0], ["Fe", "2i", 0.0194, 0.6391, 0.8676], ["Fe", "2i", 0.3403, 0.4691, 0.591], ["Fe", "2i", 0.3539, 0.7331, 0.7002], ["Sb", "2i", 0.0197, 0.328, 0.7671], ["Sb", "2i", 0.3119, 0.792, 0.3458], ["Sb", "2i", 0.3232, 0.4282, 0.9693], ["Sb", "2i", 0.33, 0.1354, 0.8687], ["Sb", "2i", 0.3327, 0.0875, 0.4798], ["O", "2i", 0.0645, 0.5476, 0.0761], ["O", "2i", 0.0985, 0.1491, 0.9064], ["O", "2i", 0.2156, 0.2763, 0.0207], ["O", "2i", 0.2555, 0.3004, 0.7071], ["O", "2i", 0.2608, 0.5607, 0.7954], ["O", "2i", 0.3746, 0.9567, 0.3477], ["O", "2i", 0.4051, 0.6555, 0.4963], ["O", "2i", 0.4382, 0.9123, 0.6116], ["O", "2i", 0.478, 0.2658, 0.816], ["Br", "2i", 0.02, 0.6461, 0.6069], ["Br", "2i", 0.0669, 0.9368, 0.7163], ["Br", "2i", 0.2808, 0.7774, 0.9884], ["Br", "2i", 0.3581, 0.4454, 0.3172]], "relaxed_in": "r²SCAN+U+rVV10 (U = 2.5 eV on Fe)", "starting_structure": "a measured one from the Crystallography Open Database"}}, "values": {"exfoliation_energy_meV_per_Å2": 18.8, "exfoliation_energy_meV_per_atom": 46, "layer_band_gap_eV": 2.31, "layer_gap_is_direct": null, "layer_least_direct_gap_within_one_spin_eV": 2.32, "layer_least_direct_gap_at": "k = (0.5, −0.5)", "layer_band_gap_hse06_eV": 2.7, "layer_band_gap_with_spin_orbit_eV": 2.29, "layer_ionisation_energy_eV": 5.56, "layer_electron_affinity_eV": 3.25, "layer_magnetic_order": "ferrimagnetic", "layer_net_moment_μB_per_formula_unit": 12.0, "layer_thickness_between_outermost_nuclei_Å": 5.7, "layer_strain_when_freed_percent": {"least": -0.4, "greatest": 0.1}, "layer_spacing_in_the_crystal_Å": 7.65, "shortest_contact_between_layers_Å": 3.56}, "ground_state": {"method": "r²SCAN+U+rVV10", "program": "dft", "energy_above_hull_meV_per_atom": 0, "magnetic_order": "ferrimagnetic", "kind_of_order_is_decided_in_this_method": false}, "notes_on_the_results": {"notes": ["The layer's gap comes out indirect, with its valence top at k = (0.5, 0) and its conduction bottom at k = (0.5, −0.5), but by under 0.1 eV, too little for the method to settle.", "In HSE06, by the DFT code, at the same positions and without spin–orbit coupling, the layer's gap is 2.70 eV. The crystal's gap in HSE06 is 2.66 eV.", "In the DFT code's r²SCAN+U+rVV10, the layer's gap is 2.29 eV with spin–orbit coupling and 2.31 eV without. The run with the coupling was started with the spins along the layer's normal.", "Its electrons with a Hubbard U keep the orbitals that they fill in the crystal.", "The remaining notes are on the crystal's structure and ground state.", "The magnetic order is undecided, since the lowest states are too close to rank with confidence."]}, "run_times": {"this_property": ["r²SCAN+U+rVV10 single point, 14 runs (43 atoms, spin-polarised): from 51 s to 99 s (both of those: 36 k-points) on 16 vCPUs, summing to 15 min.", "r²SCAN+U+rVV10 relaxation in a fixed cell, 5 runs (43 atoms, 9 k-points, spin-polarised, cell with vacuum): from 2.1 min to 2.7 min (both of those: 6 steps) on 16 vCPUs, summing to 12 min.", "r²SCAN+U+rVV10 single point with band energies, 5 runs (43 atoms, spin-polarised, cell with vacuum): from 79 s (4 k-points, bands at 16 k-points) to 4.7 min (9 k-points, bands at 39 k-points) on 16 vCPUs (AMD EPYC), summing to 15 min.", "HSE06 single point with band energies, 4 runs (43 atoms, spin-polarised): from 2.2 min (4 k-points, bands at 1 k-point, cell with vacuum) to 4.7 min (12 k-points, bands at 2 k-points) on 32 vCPUs, summing to 13 min.", "PBEsol+U single point, 2 runs (43 atoms, 4 k-points, spin-polarised, cell with vacuum): 28 to 29 s each on 16 vCPUs.", "PBEsol+U single point (43 atoms, 8 k-points, spin-polarised): 4 s on one H100 GPU.", "PBEsol+U single point (43 atoms, 8 k-points, spin-polarised): 37 s on 4 vCPUs (Intel Xeon 6975P-C).", "PBEsol+U search for the lowest filling of the orbitals, 2 runs (43 atoms, spin-polarised, light settings): 1.9 min (8 k-points) and 9.9 min (4 k-points, cell with vacuum) on 16 vCPUs (AMD EPYC).", "r²SCAN+U+rVV10+SOC single point with band energies (43 atoms, 4 k-points, bands at 16 k-points, cell with vacuum): 5.8 min on 16 vCPUs (Intel Xeon).", "Together these used 23 vCPU-hours and 4 s of an H100."]}}